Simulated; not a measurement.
{"formula": "Cs3HClF", "space_group": "P2_1/m", "property": "orbital make-up of the electronic states", "method": {"name": "r²SCAN+rVV10, with Löwdin's projections of the states", "program": "our DFT code", "known_error": "In our tests on 61 crystals, our DFT code and VASP agreed within 0.05 eV on a centre and 1 point on a share nine times in ten, but another choice of orbitals often changes a share by 10 to 60% of itself, and typically moves a centre by 0.1 eV, or by 0.3 for an early metal's d and 0.7 for a metal's p."}, "notes": ["Our DFT code projects the states on free atoms' orbitals, made orthogonal by Löwdin's method, and our own script averages over energy, so counts and shares are approximate.", "A shell's centre is the mean energy of the middle 80% of its filled states, over all its element's atoms, and its marks are the means around their 10% and 90% points. Its count includes its share of the bonds, so a formally empty shell has one too.", "What a shell has below the lowest energy that is counted, as in the 2s bands of N, O and F, is left out, so its count can be short.", "Energies are from the valence-band top, and states are counted down to −12 eV, or −17 for Cs 5p. A shell may have gaps between its marks, so its centre is a mean and needn't be a level. Weight in a distant band can pull a mark far out, and the centre too.", "The shares of the highest filled and the lowest empty state are means over any states that are degenerate with them. Those within 0.3 eV can differ, since a flatter band nearby can outweigh that state.", "The empty d shell of Cs isn't projected on, so the other atoms' shares take in part of that weight.", "These states are calculated without spin–orbit coupling, which would split Cs 5p.", "The remaining notes are on the crystal's structure and ground state.", "The gap in r²SCAN+rVV10 is typically 20 to 30% too narrow, by our tests."], "caution": "Some of these results are doubtful; see the notes after them.", "values": {"filled_shells": {"Cs 5p": {"electrons_per_atom": 5.9, "centre_eV": -8.05, "lower_mark_eV": -8.6, "upper_mark_eV": -7.6}, "H 1s": {"electrons_per_atom": 1.6, "centre_eV": -0.08, "lower_mark_eV": -0.5, "upper_mark_eV": 0.0}, "Cl 3p": {"electrons_per_atom": 5.8, "centre_eV": -2.6, "lower_mark_eV": -2.9, "upper_mark_eV": -2.5}, "F 2p": {"electrons_per_atom": 5.8, "centre_eV": -2.96, "lower_mark_eV": -3.8, "upper_mark_eV": -2.7}}, "shares_within_0.3_eV_of_the_valence_band_top_percent": {"H 1s": 79, "Cl 3p": 1, "the rest": 20}, "shares_within_0.3_eV_of_the_conduction_band_bottom_percent": {"H 1s": 3, "Cl 3p": 1, "F 2p": 1, "the rest": 95}, "shares_of_the_highest_filled_state_percent": {"H 1s": 86, "the rest": 13}, "shares_of_the_lowest_empty_state_percent": {"H 1s": 6, "Cl 3p": 1, "the rest": 92}}, "structure": {"cell": {"a": 8.378, "b": 4.87, "c": 10.308, "beta": 109.96}, "sites": [["Cs", "2e", 0.0069, 0.25, 0.3116], ["Cs", "2e", 0.2883, 0.25, 0.9777], ["Cs", "2e", 0.585, 0.25, 0.3759], ["H", "2e", 0.1835, 0.25, 0.6153], ["Cl", "2e", 0.7402, 0.25, 0.7612], ["F", "2e", 0.6471, 0.25, 0.1302]], "relaxed_in": "r²SCAN+rVV10", "starting_structure": "a calculated one from the Alexandria database"}, "ground_state": {"method": "r²SCAN+rVV10", "program": "our DFT code", "energy_above_hull_meV_per_atom": 58, "magnetic_order": "none"}, "notes_on_the_results": {"notes": ["The highest energy at which Cs 5p holds most of the states is −7.49 eV, and the next band begins 4.30 eV above that.", "The rest of the states lies in shells that aren't named, such as most elements' outer s, or in no orbital, as between the atoms. At the conduction-band bottom it is so large that the named shells are a poor description. Most metals' empty p shells aren't projected on, so their neighbours' counts and shares take in part of that weight."]}, "run_times": {"this_property": ["Our DFT code, r²SCAN+rVV10 single point with density of states (12 atoms, 60 k-points, 504-point k-mesh for the density of states): 61 s on 16 vCPUs (Intel Xeon)."]}}